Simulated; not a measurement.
{"formula": "SrCaP2", "space_group": "P-62m", "property": "point defect", "of": {"defect": "Si on P's site", "site": ["P", "2e", 0, 0, 0.194]}, "method": {"name": "HSE06 supercell at one k-point, with the atoms held where r²SCAN+rVV10 left them after a search in PBEsol, and corrected for its size", "program": "VASP 6.6.1, with our DFT code for the band gap and the permittivities, and pydefect 0.10.1 for the correction"}, "notes": ["Charges from +3 to −1 were calculated, in a supercell of 48 atoms whose images lie 9.8 Å apart. There, at one mean-value k-point, away from Γ, VASP relaxed 15 defect structures with PBEsol, and then, with r²SCAN+rVV10, the best at each charge that the defect held. A relaxation stops, often at its first step in the second functional, once it is predicted to gain under 4 meV more in the first or 8 meV in the second, and that gain is counted. One that runs out of steps may have up to 50 meV left. The size correction (after Kumagai and Oba) uses a static permittivity of 9.7 to 14.4 by axis. Of two sites it is on the one that is lowest at a charge of −1, by 0.15 eV in PBEsol. Its other charges were started only there, and on another site its levels may differ.", "Each charge's spin was chosen at a k-point that splits degenerate levels, and in PBEsol unless another came close there, so a higher one may be the true one. Only the nearest neighbours are listed, so longer bonds may be left out."], "caution": "The crystal's structure or ground state is in some doubt; see the notes after the results.", "values": {"host_band_gap_eV": 1.14, "stable_charges": [1, 0, -1], "transition_levels": [{"charges": "+1/0", "above_valence_band_eV": 0.14, "below_conduction_band_eV": 0.99}, {"charges": "0/-1", "above_valence_band_eV": 0.6, "below_conduction_band_eV": 0.54}]}, "structure": {"cell": {"a": 7.794, "c": 5.924}, "sites": [["Sr", "3f", 0.3618, 0, 0], ["Ca", "3g", 0.6927, 0, 0.5], ["P", "2e", 0, 0, 0.194], ["P", "4h", "1/3", "2/3", 0.3093]], "relaxed_in": "r²SCAN+rVV10", "starting_structure": "a calculated one, made by putting other elements into a structure from the Materials Project or the Crystallography Open Database and relaxing it with the learned potential PET-OMat"}, "ground_state": {"method": "r²SCAN+rVV10", "program": "our DFT code", "energy_above_hull_meV_per_atom": 0, "magnetic_order": "none"}, "notes_on_the_results": {"notes": ["VASP then ran HSE06 on five of the defect's structures and on the perfect cell, with the atoms held. Those are the states that were stable in r²SCAN or might become so, and the hybrid hasn't tested any other charge. The valence-band top is the perfect cell's highest level, moved by r²SCAN's step from its k-point to the true top, and the gap of 1.1 eV is HSE06's by our DFT code.", "As the Fermi level rises through the gap, the defect's charge goes from +1 to 0, then −1. (+1/0) lies 0.14 eV above the valence-band top and 0.99 eV below the conduction-band bottom. (0/−1) lies 0.60 eV above the valence-band top and 0.54 eV below the conduction-band bottom.", "Counting from the valence-band top, the study from r²SCAN+rVV10's energies, in the same gap, has (+1/0) at 0.19 eV; (0/−1) at 0.61 eV.", "At a charge of −1, it has 1 P at 2.35 Å, where P had 1 P at 2.30 Å. At a charge of 0, with one unpaired electron and 40% of the atoms' spin on one Si, it has 1 P at 2.27 Å, where P had 1 P at 2.30 Å. At a charge of +1, with two unpaired electrons and 52% of the atoms' spin on one Si and one P, it has 1 P at 2.21 Å, where P had 1 P at 2.30 Å.", "In HSE06 some of the charge is in a band at a charge of +2, so that state is left out.", "In the study in r²SCAN, the last electron at a charge of −1 is bound hardly more deeply, if at all, than one that traps itself in the perfect crystal, which gains at least 0.39 eV with its self-interaction avoided. So it may belong or pass to the host, and that charge may not be stable.", "The remaining notes are on the crystal's structure and ground state.", "At its size, the gap in r²SCAN+rVV10 is typically 20 to 40% too narrow, by our tests, and can be under half the real one."], "on_the_method": {"known_error": "Only two deep acceptors' levels were checked, which were 0.06 and 0.13 eV deeper than measured."}}, "run_times": {"this_property": ["Our DFT code, r²SCAN single point, 2 runs (12 atoms): 8 s (36 k-points) and 18 s (175 k-points) on 4 vCPUs (AMD EPYC).", "Our DFT code, r²SCAN single point with band energies (12 atoms, 96 k-points, bands at 65 k-points): 12 s on 16 vCPUs (AMD EPYC).", "Our DFT code, r²SCAN single point with band energies, 2 runs (12 atoms, 96 k-points): 12 s (bands at 6 k-points) and 19 s (bands at 22 k-points) on 4 vCPUs (AMD EPYC).", "Our DFT code, HSE06 single point with band energies (12 atoms, 80 k-points, bands at 6 k-points): 1.9 min on 16 vCPUs (Intel Xeon).", "Our DFT code, r²SCAN single point with band energies (12 atoms, 80 k-points, bands at 4 k-points): 12 s on 4 vCPUs (Intel Xeon).", "Our DFT code, r²SCAN DFPT Γ-point phonons, permittivity and Born charges with their ground state (12 atoms, 96 k-points, further k-points of its own for the field's response): 1.7 min on 16 vCPUs (Intel Xeon).", "pydefect, finite-size charge corrections, 41 runs: 1 to 3 s each on 4 vCPUs, summing to 94 s.", "Its runs, timed or not, include those on the perfect crystal, and the semilocal search for the defect's structures."]}}